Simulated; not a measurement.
{"formula": "Ba2Fe7O18", "space_group": "P-1", "property": "band gap", "method": {"name": "HSE06, without phonons or spin–orbit coupling", "program": "dft", "known_error": "In our tests on 44 magnetic insulators of 3d metals, HSE06 missed the measured gap, mostly an edge of absorption, by 0.7 eV on average, and was usually too wide."}, "notes": ["Those differ slightly, which adds to the error of any difference between the runs, and can by itself fail a check.", "Whether the gap is direct is judged in the zone of the magnetic cell, which is twice as large as the crystal's primitive cell and folds its bands.", "HSE06 can hold up moments and open a false gap in a compound that is really a metal, as many with one d electron or a mixed valence are.", "The remaining notes are on the crystal's structure and ground state.", "r²SCAN+U can choose the wrong magnetic order, or give one to a crystal that really has none."], "values": {"band_gap_eV": 0.87, "gap_type": "indirect", "least_direct_gap_eV": 0.96, "sizes_of_the_largest_moments_within_atomic_spheres_μB": {"Fe": 3.23, "O": 0.16}}, "structure": {"cell": {"a": 6.666, "b": 6.906, "c": 7.205, "alpha": 94.31, "beta": 92.37, "gamma": 115.61}, "sites": [["Ba", "2i", 0.3157, 0.6893, 0.1323], ["Fe", "1a", 0, 0, 0], ["Fe", "2i", 0.1759, 0.8645, 0.6733], ["Fe", "2i", 0.1824, 0.3836, 0.6909], ["Fe", "2i", 0.4022, 0.2789, 0.3815], ["O", "2i", 0.0877, 0.7728, 0.4341], ["O", "2i", 0.0902, 0.2814, 0.9036], ["O", "2i", 0.1, 0.597, 0.7618], ["O", "2i", 0.1271, 0.15, 0.2532], ["O", "2i", 0.251, 0.9893, 0.9231], ["O", "2i", 0.2882, 0.1741, 0.6111], ["O", "2i", 0.3222, 0.512, 0.4806], ["O", "2i", 0.4682, 0.5602, 0.8061], ["O", "2i", 0.4966, 0.9074, 0.6652]], "relaxed_in": "r²SCAN+U (U = 2.5 eV on Fe)", "starting_structure": "a guess, made by putting other elements into another crystal's structure, and relaxing or resizing it with learned potentials"}, "ground_state": {"method": "r²SCAN+U", "program": "dft", "energy_above_hull_meV_per_atom": 142, "band_gap_eV": 0.2, "magnetic_order": "antiferromagnetic"}, "run_times": {"this_property": ["HSE06 single point with band energies, 2 runs (54 atoms, 12 k-points, bands at 7 k-points, spin-polarised): 2.5 to 2.8 min each on 32 vCPUs (AMD EPYC).", "PBEsol+U single point, 6 runs (54 atoms, 8 k-points, spin-polarised): 13 to 24 s each on 16 vCPUs (AMD EPYC), summing to 1.7 min.", "PBEsol+U search for the lowest filling of the orbitals (54 atoms, 8 k-points, spin-polarised, light settings): 24 s on 16 vCPUs (AMD EPYC).", "HSE06 single point with band energies (54 atoms, 12 k-points, bands at 7 k-points, spin-polarised): 27 min on 32 vCPUs (AMD EPYC).", "Together these used 18 vCPU-hours."]}}